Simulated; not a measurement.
{"formula": "K2ZnF4", "space_group": "I4/mmm", "property": "orbital make-up of the electronic states", "method": {"name": "r²SCAN, with Löwdin's projections of the states", "program": "our DFT code", "known_error": "In our tests on 61 crystals, our DFT code and VASP agreed within 0.05 eV on a centre and 1 point on a share nine times in ten, but another choice of orbitals often changes a share by 10 to 60% of itself, and typically moves a centre by 0.1 eV, or by 0.3 for an early metal's d and 0.7 for a metal's p."}, "notes": ["Our DFT code projects the states on free atoms' orbitals, made orthogonal by Löwdin's method, and our own script averages over energy, so counts and shares are approximate.", "A shell's centre is the mean energy of the middle 80% of its filled states, over all its element's atoms, and its marks are the means around their 10% and 90% points. Its count includes its share of the bonds, so a formally empty shell has one too.", "What a shell has below the lowest energy that is counted, as in the 2s bands of N, O and F, is left out, so its count can be short.", "In our tests against measurement (in arXiv:1505.05245 and arXiv:2007.11150), r²SCAN put the d states of Zn and Cd 1.6 to 3.2 eV too high.", "Energies are from the valence-band top, and states are counted down to −12 eV, or −17 for K 3p and Zn 3d. A shell may have gaps between its marks, so its centre is a mean and needn't be a level. Weight in a distant band can pull a mark far out, and the centre too.", "The shares of the highest filled and the lowest empty state are means over any states that are degenerate with them. Those within 0.3 eV can differ, since a flatter band nearby can outweigh that state.", "The remaining notes are on the crystal's structure and ground state.", "The gap of a halide in r²SCAN is typically 25 to 35% too narrow, by our tests."], "caution": "Some of these results are doubtful; see the notes after them.", "values": {"filled_shells": {"K 3p": {"electrons_per_atom": 6.0, "centre_eV": -10.94, "lower_mark_eV": -11.1, "upper_mark_eV": -10.9}, "Zn 3d": {"electrons_per_atom": 10.0, "centre_eV": -3.2, "lower_mark_eV": -4.6, "upper_mark_eV": -1.1}, "F 2p": {"electrons_per_atom": 5.8, "centre_eV": -2.42, "lower_mark_eV": -4.6, "upper_mark_eV": -1.3}}, "shares_within_0.3_eV_of_the_valence_band_top_percent": {"F 2p": 59, "Zn 3d": 40, "the rest": 1}, "shares_within_0.3_eV_of_the_conduction_band_bottom_percent": {"F 2p": 4, "the rest": 96}, "shares_of_the_highest_filled_state_percent": {"F 2p": 56, "Zn 3d": 43}, "shares_of_the_lowest_empty_state_percent": {"F 2p": 2, "the rest": 98}}, "structure": {"cell": {"a": 4.047, "c": 13.049}, "sites": [["K", "4e", 0, 0, 0.3549], ["Zn", "2a", 0, 0, 0], ["F", "4c", 0, 0.5, 0], ["F", "4e", 0, 0, 0.1548]], "relaxed_in": "r²SCAN", "starting_structure": "a measured one from the Crystallography Open Database"}, "ground_state": {"method": "r²SCAN", "program": "our DFT code", "energy_above_hull_meV_per_atom": 0, "magnetic_order": "none"}, "notes_on_the_results": {"notes": ["The highest energy at which K 3p holds most of the states is −10.77 eV, and the next band begins 4.75 eV above that.", "The rest of the states lies in shells that aren't named, such as most elements' outer s, or in no orbital, as between the atoms. At the conduction-band bottom it is so large that the named shells are a poor description. Most metals' empty p shells aren't projected on, so their neighbours' counts and shares take in part of that weight."]}, "run_times": {"this_property": ["Our DFT code, r²SCAN single point with density of states (7 atoms, 7×7×7 k-mesh, 14×14×14 k-mesh for the density of states): 5 s on 16 vCPUs (AMD EPYC)."]}}